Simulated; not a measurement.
{"formula": "Mo2Sb2O11", "space_group": "R-3m", "property": "orbital make-up of the electronic states", "method": {"name": "r²SCAN+rVV10, with Löwdin's projections of the states", "program": "our DFT code", "known_error": "In our tests on 61 crystals, our DFT code and VASP agreed within 0.05 eV on a centre and 1 point on a share nine times in ten, but another choice of orbitals often changes a share by 10 to 60% of itself, and typically moves a centre by 0.1 eV, or by 0.3 for an early metal's d and 0.7 for a metal's p."}, "notes": ["Our DFT code projects the states on free atoms' orbitals, made orthogonal by Löwdin's method, and our own script averages over energy, so counts and shares are approximate.", "A shell's centre is the mean energy of the middle 80% of its filled states, over all its element's atoms, and its marks are the means around their 10% and 90% points. Its count includes its share of the bonds, so a formally empty shell has one too.", "What a shell has below the lowest energy that is counted, as in the 2s bands of N, O and F, is left out, so its count can be short.", "Energies are from the valence-band top, and states are counted down to −12 eV, or −17 for Sb 5s. A shell may have gaps between its marks, so its centre is a mean and needn't be a level. Weight in a distant band can pull a mark far out, and the centre too.", "The shares of the highest filled and the lowest empty state are means over any states that are degenerate with them. Those within 0.3 eV can differ, since a flatter band nearby can outweigh that state.", "The rest of the states lies in shells that aren't named, such as most elements' outer s, or in no orbital, as between the atoms. Most metals' empty p shells aren't projected on, so their neighbours' counts and shares take in part of that weight.", "These states are calculated without spin–orbit coupling, which would split Sb 5p.", "The remaining notes are on the crystal's structure and ground state.", "The gap in r²SCAN+rVV10 is typically 20 to 30% too narrow, by our tests."], "values": {"filled_shells": {"Mo 4d": {"electrons_per_atom": 3.4, "centre_eV": -4.29, "lower_mark_eV": -6.1, "upper_mark_eV": -2.8}, "Sb 5s": {"electrons_per_atom": 0.6, "centre_eV": -8.84, "lower_mark_eV": -10.1, "upper_mark_eV": -6.4}, "Sb 5p": {"electrons_per_atom": 1.0, "centre_eV": -5.38, "lower_mark_eV": -7.0, "upper_mark_eV": -1.9}, "O 2p": {"electrons_per_atom": 4.9, "centre_eV": -2.5, "lower_mark_eV": -5.8, "upper_mark_eV": -0.7}}, "shares_within_0.3_eV_of_the_valence_band_top_percent": {"O 2p": 98, "the rest": 1}, "shares_within_0.3_eV_of_the_conduction_band_bottom_percent": {"Mo 4d": 31, "Sb 5s": 26, "O 2p": 22, "Sb 5p": 3, "the rest": 18}, "shares_of_the_highest_filled_state_percent": {"O 2p": 99, "the rest": 1}, "shares_of_the_lowest_empty_state_percent": {"Sb 5s": 45, "O 2p": 19, "Mo 4d": 8, "Sb 5p": 1, "the rest": 27}}, "structure": {"cell": {"a": 5.604, "c": 24.797}, "sites": [["Mo", "6c", 0, 0, 0.3858], ["Sb", "6c", 0, 0, 0.1273], ["O", "6c", 0, 0, 0.3174], ["O", "9d", 0.5, 0, 0.5], ["O", "18h", 0.1592, 0.8408, 0.0756]], "relaxed_in": "r²SCAN+rVV10", "starting_structure": "a calculated one from the Open Quantum Materials Database"}, "ground_state": {"method": "r²SCAN+rVV10", "program": "our DFT code", "energy_above_hull_meV_per_atom": 69, "magnetic_order": "none"}, "run_times": {"this_property": ["Our DFT code, r²SCAN+rVV10 single point with density of states (15 atoms, 6×6×6 k-mesh, 12×12×12 k-mesh for the density of states): 24 s on 16 vCPUs (AMD EPYC)."]}}